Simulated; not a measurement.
{"series": "A free film of β (C2/m) Ga2O3 with (100) faces, 6 layers of cations thick, in a 2×1 cell, at its crystal's own lattice, with n × (NH3 taken up) on each face of the cell", "what_changes": "the number n", "about": "These values are gathered from the members' own records, and the series may have further members that aren't given here. A pair of members is compared in the methods that have both. The methods disagree on it if two put it in opposite orders, each by more than any stated margin, and it's otherwise too close to tell if one is within that margin. Signs are counted likewise. A percentage is null where the mean size is within the margin. Agreement between methods doesn't show that they're right.", "quantities": [{"quantity": "the mean surface energy of its two faces, against free NH3 at 0 K, in J/m²", "methods_and_checks": ["Single points, in VASP unless another code is named, on r²SCAN+rVV10 structures that the learned potential PET-MAD searched, at 0 K with static nuclei. One-shot HSE06 is HSE06's energy and levels on r²SCAN+rVV10's orbitals, without self-consistency. r²SCAN+rVV10's adsorption energies of water, with no vibrations, against 10 heats measured on oxides' powders: 39% off on average (our mark is 25%), and 10 are too large in size; the changes between them are 59% off (mark 50%), and 26 of 33 go the right way. This missed our marks. r²SCAN+rVV10's adsorption energies of water and ammonia, with no vibrations, against 6 from thermal desorption off single faces of TiO2 and MgO: 24% off on average (our mark is 25%), and 5 are too large in size; the changes between them are 40% off (mark 50%), and 6 of 6 go the right way. This met our marks. r²SCAN+rVV10's surface energies with water, against 7 measured on powders: 62% off on average (our mark is 25%), and 0 are too large in size; the changes between them are 92% off (mark 50%), and 13 of 17 go the right way. This missed our marks. A search with twice the effort, from another seed, found a lower form, by over 0.02 J/m², in 3 of 34 films with an ending or moved ions that keep their phase. The largest gain was 0.09 J/m², or 8% of their mean surface energy. The records give the forms so found, but a film with no such start may have missed as much."], "members": [{"member": "n = 1", "r²SCAN+rVV10": 0.452, "r²SCAN": 0.299, "PBEsol": 0.224, "LDA": 0.279, "one-shot HSE06": 0.233}, {"member": "n = 2", "note": "The bare film that its change counts from lies on another cut of the crystal, so that change includes rearranging the film from one cut to the other.", "r²SCAN+rVV10": -0.011, "r²SCAN": -0.057, "PBEsol": -0.198, "LDA": -0.392, "one-shot HSE06": -0.036}], "agreement": {"margin": 0.02, "all methods": {"on_each_member's_sign": {"agree": 1, "disagree": 0, "too_close_to_tell": 1}, "on_each_pair's_order": {"agree": 1, "disagree": 0}}, "r²SCAN against r²SCAN+rVV10": {"on_each_member's_sign": {"agree": 1, "disagree": 0, "too_close_to_tell": 1}, "on_each_pair's_order": {"agree": 1, "disagree": 0}, "mean_difference": -0.0995, "mean_absolute_difference_as_percent_of_the_mean_size": 43.0, "mean_absolute_difference_in_changes_between_members_as_percent_of_their_mean_size": 23.1}, "PBEsol against r²SCAN+rVV10": {"on_each_member's_sign": {"agree": 1, "disagree": 0, "too_close_to_tell": 1}, "on_each_pair's_order": {"agree": 1, "disagree": 0}, "mean_difference": -0.208, "mean_absolute_difference_as_percent_of_the_mean_size": 89.6, "mean_absolute_difference_in_changes_between_members_as_percent_of_their_mean_size": 8.9}, "LDA against r²SCAN+rVV10": {"on_each_member's_sign": {"agree": 1, "disagree": 0, "too_close_to_tell": 1}, "on_each_pair's_order": {"agree": 1, "disagree": 0}, "mean_difference": -0.277, "mean_absolute_difference_as_percent_of_the_mean_size": 119.7, "mean_absolute_difference_in_changes_between_members_as_percent_of_their_mean_size": 44.9}, "one-shot HSE06 against r²SCAN+rVV10": {"on_each_member's_sign": {"agree": 1, "disagree": 0, "too_close_to_tell": 1}, "on_each_pair's_order": {"agree": 1, "disagree": 0}, "mean_difference": -0.122, "mean_absolute_difference_as_percent_of_the_mean_size": 52.7, "mean_absolute_difference_in_changes_between_members_as_percent_of_their_mean_size": 41.9}}}, {"quantity": "the film's energy over the compound's usual crystal, against free NH3 at 0 K, in meV per cation", "methods_and_checks": ["Single points, in VASP unless another code is named, on r²SCAN+rVV10 structures that the learned potential PET-MAD searched, at 0 K with static nuclei. One-shot HSE06 is HSE06's energy and levels on r²SCAN+rVV10's orbitals, without self-consistency. r²SCAN+rVV10's adsorption energies of water, with no vibrations, against 10 heats measured on oxides' powders: 39% off on average (our mark is 25%), and 10 are too large in size; the changes between them are 59% off (mark 50%), and 26 of 33 go the right way. This missed our marks. r²SCAN+rVV10's adsorption energies of water and ammonia, with no vibrations, against 6 from thermal desorption off single faces of TiO2 and MgO: 24% off on average (our mark is 25%), and 5 are too large in size; the changes between them are 40% off (mark 50%), and 6 of 6 go the right way. This met our marks. r²SCAN+rVV10's surface energies with water, against 7 measured on powders: 62% off on average (our mark is 25%), and 0 are too large in size; the changes between them are 92% off (mark 50%), and 13 of 17 go the right way. This missed our marks. A search with twice the effort, from another seed, found a lower form, by over 0.02 J/m², in 3 of 34 films with an ending or moved ions that keep their phase. The largest gain was 0.09 J/m², or 8% of their mean surface energy. The records give the forms so found, but a film with no such start may have missed as much."], "members": [{"member": "n = 1", "r²SCAN+rVV10": 83.1, "r²SCAN": 54.9, "PBEsol": 41.2, "LDA": 51.3, "one-shot HSE06": 42.9}, {"member": "n = 2", "note": "The bare film that its change counts from lies on another cut of the crystal, so that change includes rearranging the film from one cut to the other.", "r²SCAN+rVV10": -2.1, "r²SCAN": -10.5, "PBEsol": -36.5, "LDA": -72.1, "one-shot HSE06": -6.6}], "agreement": {"margin": 3.0, "all methods": {"on_each_member's_sign": {"agree": 1, "disagree": 0, "too_close_to_tell": 1}, "on_each_pair's_order": {"agree": 1, "disagree": 0}}, "r²SCAN against r²SCAN+rVV10": {"on_each_member's_sign": {"agree": 1, "disagree": 0, "too_close_to_tell": 1}, "on_each_pair's_order": {"agree": 1, "disagree": 0}, "mean_difference": -18.3, "mean_absolute_difference_as_percent_of_the_mean_size": 43.0, "mean_absolute_difference_in_changes_between_members_as_percent_of_their_mean_size": 23.2}, "PBEsol against r²SCAN+rVV10": {"on_each_member's_sign": {"agree": 1, "disagree": 0, "too_close_to_tell": 1}, "on_each_pair's_order": {"agree": 1, "disagree": 0}, "mean_difference": -38.1, "mean_absolute_difference_as_percent_of_the_mean_size": 89.6, "mean_absolute_difference_in_changes_between_members_as_percent_of_their_mean_size": 8.8}, "LDA against r²SCAN+rVV10": {"on_each_member's_sign": {"agree": 1, "disagree": 0, "too_close_to_tell": 1}, "on_each_pair's_order": {"agree": 1, "disagree": 0}, "mean_difference": -50.9, "mean_absolute_difference_as_percent_of_the_mean_size": 119.5, "mean_absolute_difference_in_changes_between_members_as_percent_of_their_mean_size": 44.8}, "one-shot HSE06 against r²SCAN+rVV10": {"on_each_member's_sign": {"agree": 1, "disagree": 0, "too_close_to_tell": 1}, "on_each_pair's_order": {"agree": 1, "disagree": 0}, "mean_difference": -22.3, "mean_absolute_difference_as_percent_of_the_mean_size": 52.5, "mean_absolute_difference_in_changes_between_members_as_percent_of_their_mean_size": 41.9}}}, {"quantity": "the film's gap, in eV", "methods_and_checks": ["Single points, in VASP unless another code is named, on r²SCAN+rVV10 structures that the learned potential PET-MAD searched, at 0 K with static nuclei. One-shot HSE06 is HSE06's energy and levels on r²SCAN+rVV10's orbitals, without self-consistency. The crystals' ionisation energies in HSE06, one-shot or self-consistent, against 9 from photoemission on oxides and GaN: 7% off on average (our mark is 10%), and 3 are too large in size; the changes between them are 71% off (mark 50%), and 24 of 27 go the right way. This missed our marks. A search with twice the effort, from another seed, found a lower form, by over 0.02 J/m², in 3 of 34 films with an ending or moved ions that keep their phase. The largest gain was 0.09 J/m², or 8% of their mean surface energy. The records give the forms so found, but a film with no such start may have missed as much. With hydrogen on the faces, the levels depend on which of several nearly tied arrangements is lowest. In 33 of our first 94 watered films with several forms, those within 0.1 eV of each other differed by over 0.5 eV in the vacuum's step, and by up to 1.9 eV, or 30% of an ionisation energy. One-shot gaps are wider than self-consistent ones by 10% in TiO2, 32% in CeO2, and within 5% of them in our other compounds that had both."], "members": [{"member": "n = 1", "r²SCAN+rVV10": 2.92, "one-shot HSE06": 4.07}, {"member": "n = 2", "note": "The bare film that its change counts from lies on another cut of the crystal, so that change includes rearranging the film from one cut to the other.", "r²SCAN+rVV10": 3.23, "one-shot HSE06": 4.4}], "agreement": {"margin": 0.05, "one-shot HSE06 against r²SCAN+rVV10": {"on_each_member's_sign": {"agree": 2, "disagree": 0}, "on_each_pair's_order": {"agree": 1, "disagree": 0}, "mean_difference": 1.16, "mean_absolute_difference_as_percent_of_the_mean_size": 37.7, "mean_absolute_difference_in_changes_between_members_as_percent_of_their_mean_size": 6.5}}}, {"quantity": "the crystal's ionisation energy through the film's faces, as their mean, in eV", "methods_and_checks": ["Single points, in VASP unless another code is named, on r²SCAN+rVV10 structures that the learned potential PET-MAD searched, at 0 K with static nuclei. One-shot HSE06 is HSE06's energy and levels on r²SCAN+rVV10's orbitals, without self-consistency. The crystals' ionisation energies in HSE06, one-shot or self-consistent, against 9 from photoemission on oxides and GaN: 7% off on average (our mark is 10%), and 3 are too large in size; the changes between them are 71% off (mark 50%), and 24 of 27 go the right way. This missed our marks. A search with twice the effort, from another seed, found a lower form, by over 0.02 J/m², in 3 of 34 films with an ending or moved ions that keep their phase. The largest gain was 0.09 J/m², or 8% of their mean surface energy. The records give the forms so found, but a film with no such start may have missed as much. With hydrogen on the faces, the levels depend on which of several nearly tied arrangements is lowest. In 33 of our first 94 watered films with several forms, those within 0.1 eV of each other differed by over 0.5 eV in the vacuum's step, and by up to 1.9 eV, or 30% of an ionisation energy. One-shot gaps are wider than self-consistent ones by 10% in TiO2, 32% in CeO2, and within 5% of them in our other compounds that had both."], "members": [{"member": "n = 1", "r²SCAN+rVV10": 4.69, "one-shot HSE06": 5.54}, {"member": "n = 2", "note": "The bare film that its change counts from lies on another cut of the crystal, so that change includes rearranging the film from one cut to the other.", "r²SCAN+rVV10": 5.82, "one-shot HSE06": 6.67}], "agreement": {"margin": 0.05, "one-shot HSE06 against r²SCAN+rVV10": {"on_each_member's_sign": {"agree": 2, "disagree": 0}, "on_each_pair's_order": {"agree": 1, "disagree": 0}, "mean_difference": 0.85, "mean_absolute_difference_as_percent_of_the_mean_size": 16.2, "mean_absolute_difference_in_changes_between_members_as_percent_of_their_mean_size": 0.0}}}, {"quantity": "the energy of the change from the bare film, against free NH3 at 0 K, in eV for each (NH3 taken up)", "methods_and_checks": ["Single points, in VASP unless another code is named, on r²SCAN+rVV10 structures that the learned potential PET-MAD searched, at 0 K with static nuclei. One-shot HSE06 is HSE06's energy and levels on r²SCAN+rVV10's orbitals, without self-consistency. r²SCAN+rVV10's adsorption energies of water, with no vibrations, against 10 heats measured on oxides' powders: 39% off on average (our mark is 25%), and 10 are too large in size; the changes between them are 59% off (mark 50%), and 26 of 33 go the right way. This missed our marks. r²SCAN+rVV10's adsorption energies of water and ammonia, with no vibrations, against 6 from thermal desorption off single faces of TiO2 and MgO: 24% off on average (our mark is 25%), and 5 are too large in size; the changes between them are 40% off (mark 50%), and 6 of 6 go the right way. This met our marks. r²SCAN+rVV10's surface energies with water, against 7 measured on powders: 62% off on average (our mark is 25%), and 0 are too large in size; the changes between them are 92% off (mark 50%), and 13 of 17 go the right way. This missed our marks. A search with twice the effort, from another seed, found a lower form, by over 0.02 J/m², in 3 of 34 films with an ending or moved ions that keep their phase. The largest gain was 0.09 J/m², or 8% of their mean surface energy. The records give the forms so found, but a film with no such start may have missed as much."], "members": [{"member": "n = 1", "r²SCAN+rVV10": -0.964, "r²SCAN": -0.827, "PBEsol": -0.807, "LDA": -1.093, "one-shot HSE06": -0.673}, {"member": "n = 2", "note": "The bare film that its change counts from lies on another cut of the crystal, so that change includes rearranging the film from one cut to the other.", "r²SCAN+rVV10": -0.993, "r²SCAN": -0.806, "PBEsol": -0.87, "LDA": -1.287, "one-shot HSE06": -0.633}], "agreement": {"margin": 0.03, "all methods": {"on_each_member's_sign": {"agree": 2, "disagree": 0}, "on_each_pair's_order": {"agree": 0, "disagree": 1}}, "r²SCAN against r²SCAN+rVV10": {"on_each_member's_sign": {"agree": 2, "disagree": 0}, "on_each_pair's_order": {"agree": 0, "disagree": 0, "too_close_to_tell": 1}, "mean_difference": 0.162, "mean_absolute_difference_as_percent_of_the_mean_size": 16.6, "mean_absolute_difference_in_changes_between_members_as_percent_of_their_mean_size": null}, "PBEsol against r²SCAN+rVV10": {"on_each_member's_sign": {"agree": 2, "disagree": 0}, "on_each_pair's_order": {"agree": 0, "disagree": 0, "too_close_to_tell": 1}, "mean_difference": 0.14, "mean_absolute_difference_as_percent_of_the_mean_size": 14.3, "mean_absolute_difference_in_changes_between_members_as_percent_of_their_mean_size": null}, "LDA against r²SCAN+rVV10": {"on_each_member's_sign": {"agree": 2, "disagree": 0}, "on_each_pair's_order": {"agree": 0, "disagree": 0, "too_close_to_tell": 1}, "mean_difference": -0.211, "mean_absolute_difference_as_percent_of_the_mean_size": 21.6, "mean_absolute_difference_in_changes_between_members_as_percent_of_their_mean_size": null}, "one-shot HSE06 against r²SCAN+rVV10": {"on_each_member's_sign": {"agree": 2, "disagree": 0}, "on_each_pair's_order": {"agree": 0, "disagree": 0, "too_close_to_tell": 1}, "mean_difference": 0.325, "mean_absolute_difference_as_percent_of_the_mean_size": 33.3, "mean_absolute_difference_in_changes_between_members_as_percent_of_their_mean_size": null}}}, {"quantity": "the mean surface stress, in N/m", "methods_and_checks": ["Single points, in VASP unless another code is named, on r²SCAN+rVV10 structures that the learned potential PET-MAD searched, at 0 K with static nuclei. One-shot HSE06 is HSE06's energy and levels on r²SCAN+rVV10's orbitals, without self-consistency. It hasn't been checked against measurements. A search with twice the effort, from another seed, found a lower form, by over 0.02 J/m², in 3 of 34 films with an ending or moved ions that keep their phase. The largest gain was 0.09 J/m², or 8% of their mean surface energy. The records give the forms so found, but a film with no such start may have missed as much."], "members": [{"member": "n = 1", "r²SCAN+rVV10": 1.89}, {"member": "n = 2", "note": "The bare film that its change counts from lies on another cut of the crystal, so that change includes rearranging the film from one cut to the other.", "r²SCAN+rVV10": -0.6}]}]}